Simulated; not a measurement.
{"formula": "Mg2CdSe3", "space_group": "Cc", "property": "core-level shift in X-ray photoemission", "of": {"line": "Cd 3d", "reference": "cadmium, in space group 194"}, "method": {"name": "r²SCAN without spin–orbit coupling, with a core electron taken out of one atom in a supercell of 36 atoms, and the valence electrons relaxed (ΔSCF). Our own script subtracts the reference crystal's result", "program": "VASP 6.6.1, with our DFT code and pydefect 0.10.1 for a charged supercell's images", "known_error": "In our tests on 31 lines of mostly covalent crystals with a gap and no oxygen or halogen, it missed the measured shifts by 0.3 eV on average, usually too high, and by about 0.9 in diamond, AlN and ZnS, while in ionic oxides most shifts were about 1 eV too high."}, "notes": ["The hole leaves the supercell charged. The screening part includes a correction of +0.43 eV for its periodic images, with the electrons' permittivity of 4.8 that our DFT code gives in r²SCAN.", "Counted from the valence band's top, as the known error's measurements of such crystals are too, a shift tells as much of that top as of the atom's charge. Counted from the Fermi level, as most spectra are, the line would lie higher by up to that top's real distance from the conduction band. The top is r²SCAN's, whose error differs between kinds of state, so a small shift between two crystals with unlike tops may be the functional's.", "A positive shift is a higher binding energy than the reference's. The initial-state part is from the level's depth in the ground state, and the screening part is positive where the hole is screened less well than in the reference. Satellites, vibrations and surfaces are left out.", "The level's depth is from the crystal's own cell, and the screening part from two runs of the supercell with the same settings, with the hole and without. There the hole's atom is a species of its own, and the others may have softer PAW files.", "The reference was calculated at its measured structure.", "The remaining notes are on the crystal's structure and ground state.", "The gap in r²SCAN+rVV10 is typically 20 to 30% too narrow, by our tests."], "values": {"binding_energy_from_the_valence_band_top_eV": 403.96, "binding_energy_shift_eV": -1.24, "initial_state_part_eV": -2.42, "screening_part_eV": 1.18, "counted_from": "the valence band's top", "reference_counted_from": "the Fermi level"}, "structure": {"cell": {"a": 7.327, "b": 12.691, "c": 7.33, "beta": 109.48}, "sites": [["Mg", "4a", 0, 0.0828, 0], ["Mg", "4a", 0.0017, 0.2488, 0.5], ["Cd", "4a", 0.0019, 0.415, 0.001], ["Se", "4a", 0.3707, 0.0874, 0.1184], ["Se", "4a", 0.373, 0.2552, 0.6287], ["Se", "4a", 0.385, 0.4168, 0.129]], "relaxed_in": "r²SCAN+rVV10", "starting_structure": "a calculated one from the Alexandria database"}, "ground_state": {"method": "r²SCAN+rVV10", "program": "our DFT code", "energy_above_hull_meV_per_atom": 17, "magnetic_order": "none"}, "run_times": {"this_property": ["Our DFT code, r²SCAN DFPT permittivity and Born charges with their ground state (12 atoms, 4×4×4 k-mesh, further k-points of its own for the field's response): 43 s on 16 vCPUs (AMD EPYC).", "pydefect, image-charge correction: 3 s on 4 vCPUs (AMD EPYC).", "Its runs, timed or not, include those on its reference."]}}